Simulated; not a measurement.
{"material": "amorphous Ti₃₉Al₃₇Hf₂₄ oxide", "nominal_atomic_percent": {"Al": 13.14, "Hf": 8.53, "O": 64.48, "Ti": 13.85}, "how_its_cells_were_made": "The learned potential PET-MAD-S 1.6 cooled 6 melts of about 101 atoms (starting temperature 3800 to 4400 K) at 84 to 98 K/ps, with its pressure corrected to DFT's, to 45% of their starting temperature, and then to 300 K in a few ps. VASP, in r²SCAN+rVV10 without spin, then relaxed each glass's atoms and volume at 0 K. Springs kept the hot anions from pairing. So fast a quench leaves more disorder than a real glass has, and the composition may really crystallise or unmix.", "cell": "Number 2 of 6. One cell's values scatter about the glass's.", "atoms_in_the_cell": {"Al": 12, "Hf": 8, "O": 62, "Ti": 14}, "structure": {"method": "A learned potential's quench, last relaxed in r²SCAN+rVV10 by our DFT code.", "cubic_cell_side_angstrom": 10.255, "positions_angstrom": {"Al": [[0.43, 2.94, 3.3], [8.87, 9.01, 1.71], [10.16, 10.11, 9.87], [8.45, 7.39, 4.5], [6.85, 1.46, 1.76], [8.45, 6.8, 9.87], [3.1, 3.54, 7.56], [9.8, 10.13, 4.39], [9.51, 5.86, 2.03], [3.09, 6.7, 6.53], [5.34, 4.21, 1.97], [4.76, 4.9, 9.59]], "Hf": [[1.07, 5.94, 8.9], [6.47, 9.73, 3.9], [7.62, 1.72, 6.22], [1.8, 0.59, 1.96], [4.37, 2.06, 4.31], [9.84, 3.21, 0.36], [7.62, 4.25, 3.88], [6.96, 2.63, 9.34]], "O": [[7.74, 0.03, 2.33], [6.46, 8.9, 7.5], [8.16, 2.19, 0.65], [9.08, 7.51, 6.09], [6.02, 1.05, 0.14], [9.41, 3.9, 2.47], [8.69, 5.94, 3.61], [4.49, 5.98, 5.35], [9.56, 5.35, 0.23], [9.24, 8.67, 3.52], [4.83, 0.7, 8.09], [1.45, 2.94, 1.89], [7.52, 0.99, 8.11], [0.13, 1.17, 3.31], [5.95, 5.53, 3.07], [5.18, 5.4, 7.86], [2.43, 7.47, 5.08], [7.55, 5.93, 8.51], [8.61, 7.3, 1.32], [2.0, 6.96, 0.04], [5.03, 9.08, 9.67], [4.15, 3.41, 3.02], [1.73, 2.49, 7.29], [4.53, 8.92, 4.6], [0.41, 9.21, 1.09], [8.16, 0.27, 4.95], [3.62, 7.13, 2.41], [2.82, 0.95, 3.71], [8.48, 9.78, 10.22], [9.9, 1.55, 6.51], [5.8, 0.64, 5.62], [4.89, 6.65, 9.97], [3.3, 1.6, 0.79], [7.08, 7.94, 9.62], [4.26, 7.87, 7.3], [6.72, 7.75, 4.49], [7.19, 5.35, 5.8], [1.13, 3.56, 4.75], [3.85, 4.73, 0.95], [3.18, 9.4, 1.0], [1.59, 7.4, 7.44], [0.87, 6.36, 2.44], [0.5, 1.38, 0.21], [4.09, 3.25, 6.14], [6.27, 3.09, 4.98], [0.05, 9.86, 8.14], [6.77, 3.16, 2.44], [6.12, 4.14, 0.19], [5.79, 8.41, 2.24], [3.91, 3.35, 9.09], [1.69, 9.08, 3.1], [1.4, 4.02, 9.71], [8.75, 3.35, 5.4], [9.78, 7.36, 8.82], [2.57, 5.23, 7.51], [3.01, 0.05, 6.28], [5.54, 1.0, 2.99], [0.71, 9.61, 5.67], [6.76, 3.41, 7.41], [2.36, 0.29, 8.78], [8.8, 3.43, 8.81], [10.08, 4.91, 7.21]], "Ti": [[5.77, 7.26, 8.39], [1.81, 7.63, 1.75], [8.22, 4.77, 7.35], [4.58, 8.08, 1.01], [6.86, 9.79, 9.23], [5.02, 7.01, 3.82], [3.88, 0.38, 9.72], [4.83, 9.71, 6.78], [1.38, 0.62, 7.16], [0.01, 8.21, 7.19], [5.51, 4.54, 6.17], [0.28, 3.29, 6.27], [2.59, 9.17, 4.7], [2.74, 3.37, 0.58]]}}, "density": {"method": "The volume that VASP's r²SCAN+rVV10 gave after the learned potential's quench.", "known_error": "It was 4% from the measured density (root mean square) in 45 oxide glasses and dense films.", "g_per_cm3": 5.26}, "thermal_conductivity": {"method": "Calculated by the harmonic theory of Allen and Feldman, in r²SCAN+rVV10 without spin, by our plane-wave PAW DFT code. That relaxed the cell's atoms again at its volume, to 0.003 eV/Å, and found its force constants by perturbation theory, at 500 eV and Γ. They were interpolated to 4×4×4 wavevectors, with the long-ranged forces of the Born charges. A mode's diffusivity sums its couplings to the others by the heat flux, and we gave that sum's delta function a Gaussian's standard deviation of 1.4 meV, which is four spacings of the lower half of the modes. The modes have Bose–Einstein statistics, and the structure is frozen at every temperature. Anharmonicity, the long free paths of sound waves, any electrons' heat and a film's interfaces are left out.", "known_error": "It usually reads low, and it failed its check on films. For about 55 bulk oxide glasses at room temperature, it gave a median 0.8 of the measured value, and 0.65 to 1.1 for eight in ten. About a quarter of those were measured as diffusivities, which we multiplied by our own heat capacities. For 19 oxide and nitride films the median was 0.8 too, but that range was 0.5 to 1.6, and it predicted the changes between one laboratory's films no better than assuming none. In–Zn and In–Ga–Zn oxides read 0.45 to 0.75, and no oxide of Hf or Zr could be checked. Other temperatures are nearly unchecked, and the cold values can be much lower still, as Si₃N₄'s was at 100 K.", "at_300_k_w_per_m_k": 1.03, "along_x_y_and_z_at_300_k_w_per_m_k": [0.988, 1.02, 1.09], "by_temperature_w_per_m_k": {"100 K": 0.408, "150 K": 0.632, "200 K": 0.807, "250 K": 0.937, "300 K": 1.03, "400 K": 1.15, "500 K": 1.22, "600 K": 1.27}}, "dielectric_response": {"method": "Perturbation theory in r²SCAN+rVV10 by our DFT code, on a shifted 2×2×2 mesh, with the ions' part from the harmonic modes at Γ. One soft mode can dominate that part in a cell.", "known_error": "These weren't themselves checked against measurements. In 356 oxide cells both constants were a median 2% above those of a method in VASP, whose static constant erred by about 25% against measured oxides. That one was 1.6 to 1.8 times too high for five of nine films with much La or Zr, and only 0.4 to 0.6 of the four highest measured constants, those of Nb₂O₅, SrTa₂O₆, LaLuO₃ and a bismuth borate.", "electronic_dielectric_constant": 4.33, "static_dielectric_constant": 17.7, "mean_born_charges_e": {"Al": 3.17, "Hf": 4.95, "O": -2.3, "Ti": 4.65}}, "run_times": ["r²SCAN+rVV10 relaxation, perturbation theory with a field and Allen–Feldman sums in our DFT code (96 atoms): 442 s on 16 vCPUs (AMD EPYC)."]}